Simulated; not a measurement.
{"series": "XPS lines: the O vacancy in a stack of amorphous Al₂O₃ on amorphous InGa₃Zn₂O₈, by its depth at interface 2, amorphous InGa₃Zn₂O₈ over amorphous Al₂O₃", "what_changes": "its depth. The atom with the hole differs too, as each member says", "about": "These values are gathered from the members' own records, and the series may have further members that aren't given here. A pair of members is compared in the methods that have both. The methods disagree on it if two put it in opposite orders, each by more than any stated margin, and it's otherwise too close to tell if one is within that margin. Signs are counted likewise. A percentage is null where the mean size is within the margin. Agreement between methods doesn't show that they're right.", "quantities": [{"quantity": "the change that the defect makes in an atom's O 1s binding energy, in eV, with the defect in charge +2", "methods_and_checks": ["XPS binding energies by ΔSCF in VASP 6.6.1, with plane waves to 420 eV and PAW potentials, in the screened hybrid HSE06, the meta-GGA r²SCAN and the GGA PBEsol, each self-consistent. A binding energy is the total energy with one core electron taken from one atom, less the ground state's, with the atoms held. The valence electrons relax about the hole. The hole is spherical and has no spin, and the other core electrons are frozen, so there are no multiplets, spin–orbit splittings, satellites or widths. The structures were relaxed beforehand in our DFT code's HSE06. The runs have the one k-point (¼, ¼, ¼). The electron leaves the cell, and the hole's periodic images are removed by this study's own solution of Komsa and Pasquarello's model, with the layers' calculated optical permittivities. That leaves a lone hole at its nearest interface, with the thick layer on each side going on for ever, and with any layer of under 8.5 Å between them as it is. No layer has free carriers. The defect has the lowest form that a search found near its site, from starts that were built by rule or proposed by learned potentials. It's named as it was built, and its bonds show what it became. Only a few of the added and near atoms have a hole. Most near ones were picked for a bond to an added atom or for the largest change of their potential in our DFT code, so they aren't typical. Each charge has the spin that a search for lower electronic states found in our DFT code, and keeps it with the hole. Of the charges that stayed at the defect, those given are up to three that HSE06 has lowest as the Fermi level crosses the upper half of the gap of amorphous InGa₃Zn₂O₈, with the one at its top, and the neutral one of a bare O vacancy. None under −4 was tried, and those over +4 only for some impurities and added protons. The defect's own images are removed by that model too, with static permittivities, and its cell is lined up with the clean stack at the far atoms. Each binding energy is calculated as a difference from the same line in a gas, and put on an absolute scale by the measured O 1s at 539.9 eV in H₂O (as given in Huang, J. Chem. Theory Comput., 20, 7990, 2024). A shift uses no measured value. The valence edge of amorphous InGa₃Zn₂O₈ is its bulk's, at the layer's middle in the clean stack, in each functional's own bands, and a crystal's includes spin–orbit coupling. Its distance from this cell's last filled level is our DFT code's, with r²SCAN's for PBEsol. A measurement from the Fermi level is higher by that level's height over the edge. Against measurements, this study's HSE06 values (r²SCAN's at metals) were off on average by 0.32 eV (28.4%) in 55 shifts of atoms at interfaces or defects (with the right sign in 50 of the 51 of 0.3 eV or more), 0.33 eV (12.1%) in 16 shifts between layers (with the right sign in 16 of the 16 of 0.3 eV or more) and 0.42 eV (42% of a typical shift of 1 eV) in 38 lines counted from another element's or from a metal's Fermi level. Our marks are 25% with nine right signs in ten for each of the first two groups, and 0.5 eV for the third. By those, the first misses. Without GeO₂'s values, whose miss led us to change Ge's PAW file, the first group was 0.29 eV (26.6%) off, and the first misses. 49 more measured values have no calculated one. A measured peak's assignment to a bonding is itself often inferred, and some were measured on another shell, as Ga's and Ge's 3d. Of the shifts in the first two groups, O's 12 were 0.50 eV (32.1%) off. As a test of the frozen core, HSE06's shifts between gas molecules were set against all-electron ΔSCF in PySCF: O 1s was, on average over 15 shifts, 0.02 eV (1%) off. Each value is one atom's, in one small model, and atoms of one bonding differ by a few tenths of an eV in a glass. The core is frozen but for the hole."], "members": [{"member": "a vacancy of O (built at O208), 1.2 Å into the amorphous Al₂O₃ from interface 2: O123, 5.1 Å from the defect's centre, with bonds to three Al", "note": "With the defect in charge +2, Al166 lies 1.6 Å from its own site in the clean stack; O236 lies 1.3 Å from its own site in the clean stack; 12 bonds beyond the defect's own atoms have formed or broken, so the changes include a rearrangement of the stack."}, {"member": "a vacancy of O (built at O208), 1.2 Å into the amorphous Al₂O₃ from interface 2: O139, 3.2 Å from the defect's centre, with bonds to three Al", "note": "With the defect in charge +2, Al166 lies 1.6 Å from its own site in the clean stack; O236 lies 1.3 Å from its own site in the clean stack; 12 bonds beyond the defect's own atoms have formed or broken, so the changes include a rearrangement of the stack."}, {"member": "a vacancy of O (built at O208), 1.2 Å into the amorphous Al₂O₃ from interface 2: O236, 1.6 Å from the defect's centre, with bonds to two Al", "note": "With the defect in charge +2, Al166 lies 1.6 Å from its own site in the clean stack; O236 lies 1.3 Å from its own site in the clean stack; 12 bonds beyond the defect's own atoms have formed or broken, so the changes include a rearrangement of the stack."}, {"member": "a vacancy of O (built at O242), 6.5 Å into the amorphous InGa₃Zn₂O₈ from interface 2: O232, 4.6 Å from the defect's centre, with bonds to two Ga, one In and one Zn", "note": "With the defect in charge +2, O64 lies 1.3 Å from its own site in the clean stack; 6 bonds beyond the defect's own atoms have formed or broken, so the changes include a rearrangement of the stack."}, {"member": "a vacancy of O (built at O242), 6.5 Å into the amorphous InGa₃Zn₂O₈ from interface 2: O64, 1.5 Å from the defect's centre, with bonds to two Ga and one In", "note": "With the defect in charge +2, O64 lies 1.3 Å from its own site in the clean stack; 6 bonds beyond the defect's own atoms have formed or broken, so the changes include a rearrangement of the stack."}]}, {"quantity": "the change that the defect makes in an atom's O 1s binding energy, in eV, with the defect in charge 0", "methods_and_checks": ["XPS binding energies by ΔSCF in VASP 6.6.1, with plane waves to 420 eV and PAW potentials, in the screened hybrid HSE06, the meta-GGA r²SCAN and the GGA PBEsol, each self-consistent. A binding energy is the total energy with one core electron taken from one atom, less the ground state's, with the atoms held. The valence electrons relax about the hole. The hole is spherical and has no spin, and the other core electrons are frozen, so there are no multiplets, spin–orbit splittings, satellites or widths. The structures were relaxed beforehand in our DFT code's HSE06. The runs have the one k-point (¼, ¼, ¼). The electron leaves the cell, and the hole's periodic images are removed by this study's own solution of Komsa and Pasquarello's model, with the layers' calculated optical permittivities. That leaves a lone hole at its nearest interface, with the thick layer on each side going on for ever, and with any layer of under 8.5 Å between them as it is. No layer has free carriers. The defect has the lowest form that a search found near its site, from starts that were built by rule or proposed by learned potentials. It's named as it was built, and its bonds show what it became. Only a few of the added and near atoms have a hole. Most near ones were picked for a bond to an added atom or for the largest change of their potential in our DFT code, so they aren't typical. Each charge has the spin that a search for lower electronic states found in our DFT code, and keeps it with the hole. Of the charges that stayed at the defect, those given are up to three that HSE06 has lowest as the Fermi level crosses the upper half of the gap of amorphous InGa₃Zn₂O₈, with the one at its top, and the neutral one of a bare O vacancy. None under −4 was tried, and those over +4 only for some impurities and added protons. The defect's own images are removed by that model too, with static permittivities, and its cell is lined up with the clean stack at the far atoms. Each binding energy is calculated as a difference from the same line in a gas, and put on an absolute scale by the measured O 1s at 539.9 eV in H₂O (as given in Huang, J. Chem. Theory Comput., 20, 7990, 2024). A shift uses no measured value. The valence edge of amorphous InGa₃Zn₂O₈ is its bulk's, at the layer's middle in the clean stack, in each functional's own bands, and a crystal's includes spin–orbit coupling. Its distance from this cell's last filled level is our DFT code's, with r²SCAN's for PBEsol. A measurement from the Fermi level is higher by that level's height over the edge. Against measurements, this study's HSE06 values (r²SCAN's at metals) were off on average by 0.32 eV (28.4%) in 55 shifts of atoms at interfaces or defects (with the right sign in 50 of the 51 of 0.3 eV or more), 0.33 eV (12.1%) in 16 shifts between layers (with the right sign in 16 of the 16 of 0.3 eV or more) and 0.42 eV (42% of a typical shift of 1 eV) in 38 lines counted from another element's or from a metal's Fermi level. Our marks are 25% with nine right signs in ten for each of the first two groups, and 0.5 eV for the third. By those, the first misses. Without GeO₂'s values, whose miss led us to change Ge's PAW file, the first group was 0.29 eV (26.6%) off, and the first misses. 49 more measured values have no calculated one. A measured peak's assignment to a bonding is itself often inferred, and some were measured on another shell, as Ga's and Ge's 3d. Of the shifts in the first two groups, O's 12 were 0.50 eV (32.1%) off. As a test of the frozen core, HSE06's shifts between gas molecules were set against all-electron ΔSCF in PySCF: O 1s was, on average over 15 shifts, 0.02 eV (1%) off. Each value is one atom's, in one small model, and atoms of one bonding differ by a few tenths of an eV in a glass. The core is frozen but for the hole."], "members": [{"member": "a vacancy of O (built at O208), 1.2 Å into the amorphous Al₂O₃ from interface 2: O123, 5.1 Å from the defect's centre, with bonds to three Al", "note": "With the defect in charge 0, Al166 lies 1.5 Å from its own site in the clean stack; 7 bonds beyond the defect's own atoms have formed or broken, so the changes include a rearrangement of the stack.", "HSE06": 0.6, "r²SCAN": 0.6}, {"member": "a vacancy of O (built at O208), 1.2 Å into the amorphous Al₂O₃ from interface 2: O139, 3.1 Å from the defect's centre, with bonds to three Al", "note": "With the defect in charge 0, Al166 lies 1.5 Å from its own site in the clean stack; 7 bonds beyond the defect's own atoms have formed or broken, so the changes include a rearrangement of the stack."}, {"member": "a vacancy of O (built at O208), 1.2 Å into the amorphous Al₂O₃ from interface 2: O236, 2.2 Å from the defect's centre, with bonds to three Al", "note": "With the defect in charge 0, Al166 lies 1.5 Å from its own site in the clean stack; 7 bonds beyond the defect's own atoms have formed or broken, so the changes include a rearrangement of the stack."}, {"member": "a vacancy of O (built at O242), 6.5 Å into the amorphous InGa₃Zn₂O₈ from interface 2: O232, 4.6 Å from the defect's centre, with bonds to two Ga and one In", "note": "Going by the potential at this atom in our DFT code's HSE06, a cell of twice the area would add -0.11 eV to its line.", "HSE06": -0.16, "r²SCAN": -0.14, "PBEsol": -0.12}, {"member": "a vacancy of O (built at O242), 6.5 Å into the amorphous InGa₃Zn₂O₈ from interface 2: O64, 2.3 Å from the defect's centre, with bonds to three Ga and one In", "HSE06": -0.22, "r²SCAN": -0.2, "PBEsol": -0.14}]}]}